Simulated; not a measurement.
{"property": "adsorption energy", "adsorbate": "Me2NNH2", "adsorbate_name": "1,1-dimethylhydrazine", "adsorbate_formula": "C2H8N2", "surface": "bare Cu(111)", "series": ["Adsorption of the hydrazines on bare Cu(111), changing the alkyl groups", "Adsorption of Me2NNH2 on the metals, nitrides and oxides that meet in selective deposition, changing the surface"], "definition": "The energy of the slab with one adsorbate, less those of the relaxed clean slab and the free adsorbate, so that a negative one means binding. It has no zero-point, thermal or spin–orbit term.", "method": "Plane-wave PAW DFT, with a dipole correction and Gaussian smearing of 0.2 eV, extrapolated to none. r²SCAN+rVV10 relaxed the slabs at a cutoff of 570 eV with a shifted 2×2 mesh, and their energies are single points with a shifted 4×4 mesh. rev-vdW-DF2 and vdW-DF2 each relaxed the lowest structure and its references again, with no search of its own (so a looser form may be lower in it) and with the slab scaled to its own lattice, at 510 eV (570 for vdW-DF2). The free adsorbate is in a box, at Γ with 0.01 eV of smearing, relaxed from a conformer that the learned potential OrbMol chose. The DFT code's cutoffs are the middle of a smooth edge, and its single points have its search for lower electronic states. The slab's runs have no spin.", "slab": "The slab was cut from the bulk crystal, with 4 atomic layers. The lowest 2 are held at the bulk's places. Its cell has 64 Cu, and one adsorbate on one side, which is 1.14 per nm².", "search": "The learned potential PET-MAD with D3 and another learned potential proposed poses from 240 starts and 48 further moves. DFT took a few steps in 10 trials, and went on to relax 3. The search was for the whole molecule, and didn't look for its reactions, whose products may lie much lower. Starts were put in contact, so a barrier may lie between the gas and a structure here.", "known_errors": "Against 16 measured energies of NH₃ and small organic molecules on Cu, Ag, Au and Pt, r²SCAN+rVV10 failed our check. It missed them by 0.22 eV on average (31% of their mean), always binding too strongly, and changes between like cases by 0.22 eV (42%). The other methods' errors in the energies were 11% in rev-vdW-DF2, 34% in vdW-DF2 and 55% in RPBE (4 cases). Against the RPA on its own structures, on Cu, Ru, Mo and TiN, r²SCAN+rVV10 bound molecules more strongly by 0.42 eV on average (44%, in 38 cases), and atoms and radicals by 0.45 eV (12%, in 17). rev-vdW-DF2 did so by 21% and 13%. In 70 random cases, two searches that were at least as thorough as this one differed by over 0.05 eV in five (by up to 1.2 eV, or about 50%), and in a sixth only one of them found a minimum with the molecule whole. So a lower structure is missed in a few per cent or more. In 25 cases, 1.3 to 2 times the area moved the energy by 0.02 eV on average (1%), and 0.19 at most. On ten metallic faces two more held layers moved CO's and O's energies by 0.06 eV on average (2%), and by 0.13 at most.", "adsorption_energy_eV": {"r²SCAN+rVV10": -1.15, "rev-vdW-DF2": -0.91, "vdW-DF2": -0.58}, "agreement": "The 3 functionals agree on the sign. They span 0.57 eV, or 50% of r²SCAN+rVV10's value.", "log10_of_the_desorption_rate_per_s": {"about": "Only an estimate, which takes the binding energy for the barrier. Its prefactor of 1e16 per second is assumed, and could be off by two or three powers of ten. Each 0.1 eV of error in the energy is about another, and r²SCAN+rVV10 mostly binds too strongly, so the true rate is probably higher, and may lie outside the range. A reaction may come first.", "150 °C": {"r²SCAN+rVV10": 2, "range_over_the_functionals": [2, 9]}, "300 °C": {"r²SCAN+rVV10": 6, "range_over_the_functionals": [6, 11]}}, "in_r²SCAN+rVV10": {"geometry": {"about": "A bond here is a distance within 0.4 Å of the sum of two covalent radii, or 0.3 Å with H.", "binding": "2 of its N are each bonded to 1 Cu of the surface.", "bonds_to_the_surface": {"adsorbate N (which had bonds to 2 H and 1 N) to surface Cu": {"ang": [2.13], "bond_index_ICOBI": [0.16]}, "adsorbate N (which had bonds to 2 C and 1 N) to surface Cu": {"ang": [2.22], "bond_index_ICOBI": [0.13]}}, "height_of_its_lowest_N_over_the_outermost_Cu_ang": 2.14, "its_most_changed_bonds_free_and_adsorbed_ang": {"N–N": [[1.427, 1.463]], "C–N": [[1.452, 1.468], [1.45, 1.464]]}, "largest_move_in_the_slab_but_for_H_ang": {"Cu": 0.12}, "shortest_distance_to_its_periodic_images_ang": 6.2}, "parts_of_the_energy_eV": {"straining_the_slab": 0.12, "straining_the_adsorbate": 0.21, "between_its_periodic_images_without_the_slab": 0.01, "joining_the_two_in_those_shapes": -1.49}, "rVV10's_term_within_the_whole_eV": -0.43, "bader_charges_e": {"net_on_the_adsorbate's_atoms": 0.09, "at_its_closest_bonds_before_and_after": {"adsorbate N (which had bonds to 2 H and 1 N)": [-0.68, -0.74], "adsorbate N (which had bonds to 2 C and 1 N)": [-0.69, -0.72], "surface Cu": [-0.03, 0.14]}}, "dipole_of_the_free_adsorbate_debye": 1.58, "work_function_clean_and_covered_eV": [4.93, 3.21], "d_band_centre_of_the_clean_site_from_the_fermi_level_eV": {"Cu": -2.61}, "other_relaxed_structures": [{"binding": "1 of its N is bonded to 1 Cu of the surface.", "closest_bonds": ["adsorbate N (which had bonds to 2 H and 1 N) to surface Cu, 2.12 Å"], "energy_from_the_same_zero_eV": -1.1}], "structure": {"about": "In Å, from the slab's nearest atom, with z along the outward normal.", "cell_ang": [[10.07, 0.0, 0.0], [-5.035, 8.721, 0.0], [0.0, 0.0, 27.0]], "adsorbate": ["C -2.13 -1.32 2.77", "N -2.00 0.00 2.15", "C -2.66 1.01 2.98", "N -0.57 0.29 2.04", "H -3.18 -1.61 2.74", "H -1.78 -1.30 3.81", "H -1.56 -2.05 2.19", "H -2.26 1.01 4.01", "H -2.53 2.00 2.52", "H -3.73 0.79 3.00", "H -0.06 -0.12 2.83", "H -0.45 1.30 2.09"], "nearest_atoms_of_the_slab": ["Cu 0.00 0.00 0.00", "Cu -2.57 0.01 0.01", "Cu -1.28 -2.21 -0.17", "Cu -1.29 2.26 -0.18", "Cu 1.24 2.22 -0.13", "Cu -3.81 2.22 -0.13", "Cu -3.82 -2.18 -0.13", "Cu -2.54 -4.35 -0.11", "Cu -5.08 0.01 -0.11", "Cu -2.55 4.38 -0.10", "Cu -0.03 -4.35 -0.11", "Cu 1.25 -2.18 -0.12", "Cu 2.51 0.01 -0.11", "Cu -0.02 4.38 -0.10"]}}, "as_the_other_functionals_relaxed_it": {"rev-vdW-DF2": {"lattice_longer_by_percent": 1.3, "bond_from_its_N_to_Cu_ang": 2.16}, "vdW-DF2": {"lattice_longer_by_percent": 5.4, "binding": "1 of its N is bonded to 1 Cu of the surface.", "bond_from_its_N_to_Cu_ang": 2.4}}, "orbital_levels_from_the_vacuum_eV": {"about": "An empty level within 1.2 eV of the vacuum is left out.", "r²SCAN+rVV10": {"free_adsorbate": {"highest_filled": -5.35}}}, "runs_below": "They are those on the slab with its adsorbate, and any that ran out of memory. The references' had like inputs, and are left out with their warnings. The first steps were stopped after six on purpose, which the DFT code can call a failure.", "run_times": ["relaxations with a learned potential, and not DFT (76 atoms): 28 s on one shared H100.", "search for poses with the learned potential PET-MAD-S 1.6.0 and D3 (76 atoms): 722 s on 16 vCPUs (Intel Xeon).", "r²SCAN+rVV10 first steps from several poses in the DFT code, 3 runs (76 atoms): 367 to 678 s each on 8 vCPUs (AMD EPYC).", "r²SCAN+rVV10 relaxation, 2 runs (76 atoms): 62 to 193 s each on 8 vCPUs (AMD EPYC, Intel Xeon).", "r²SCAN+rVV10 single point, 3 runs (76 atoms): 276 to 658 s each on 16 vCPUs (AMD EPYC).", "rev-vdW-DF2 relaxation (76 atoms): 237 s on 8 vCPUs (AMD EPYC).", "rev-vdW-DF2 single point (76 atoms): 84 s on 16 vCPUs (AMD EPYC).", "vdW-DF2 relaxation (76 atoms): 367 s on 8 vCPUs (AMD EPYC).", "vdW-DF2 single point (76 atoms): 114 s on 16 vCPUs (AMD EPYC)."]}